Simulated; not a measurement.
{"series": "Al(N(CH3)2)3* + TiCpCl3* → Al(N(CH3)2)3Cl* + TiCpCl2* (Cp is cyclopentadienyl, C5H5), on the clean faces of conductors", "what_changes": "the face", "about": "These values are gathered from the members' own records, and the series may have further members that aren't given here. A pair of members is compared in the methods that have both. The methods disagree on it if two put it in opposite orders, each by more than any stated margin, and it's otherwise too close to tell if one is within that margin. Signs are counted likewise. A percentage is null where the mean size is within the margin. Agreement between methods doesn't show that they're right.", "quantities": [{"quantity": "the reaction's energy, in eV", "methods_and_checks": ["Plane-wave PAW DFT. rev-vdW-DF2 made the structures and vibrations, from starts that learned potentials proposed, and r²SCAN+rVV10, optB88-vdW and RPBE are single points on those structures. optB88-vdW is close kin to rev-vdW-DF2, so their agreement shows little, and RPBE has no dispersion, so it binds large fragments too weakly. A star marks what is adsorbed. Each fragment is alone in its cell on a clean face, where a film that grows is crowded and rough. Energies are electronic, with no zero-point energy unless they say so. Against 9 binding energies of H, O and small molecules on Ru, Rh and Ir, derived from measurements, the mean absolute error was 0.33 eV (29% of the mean size) in rev-vdW-DF2, 0.49 (43%) in r²SCAN+rVV10, 0.33 (29%) in optB88-vdW and 0.29 (25%) in RPBE. In rev-vdW-DF2, all of them were too strong. RPBE's error is mostly that of NH₃ and two alkanes, which it binds too weakly or not at all. In rev-vdW-DF2, 7 differences between them of over 0.2 eV (0.61 on average) were 25% off, and 100% had the right sign. So rev-vdW-DF2 missed our pass mark (0.2 eV and 25%, with differences under 50% off and 85% right in sign). Trends between faces are barely tested. No measured case had a halogen, a precursor or a large ligand, or was on Mo or a compound. In all 26 whole reactions that were checked against tabulated enthalpies (of metal halides, carbonyls and RuO₄), all four methods put the way from the gaseous precursor to the film too far uphill, by a mean 1.6 to 1.9 eV a molecule (47% to 57% of the mean size). Their spread doesn't show this error, and how it's shared among the steps is unknown."], "members": [{"member": "Al₃Ti(110)", "note": "TiCpCl3* is taken as it lands from the gas, with no full bond from its Ti to the slab. A form with one may be much lower, and may be the one in which it lands on another face. TiCpCl3* has a moment in r²SCAN+rVV10 that differs from rev-vdW-DF2's by over 2 μB, so that energy may include the slab's own magnetism. TiCpCl2* has a moment in r²SCAN+rVV10 that differs from rev-vdW-DF2's by over 2 μB, so that energy may include the slab's own magnetism.", "rev-vdW-DF2": -0.72, "r²SCAN+rVV10": -0.7, "optB88-vdW": -0.7, "RPBE": -0.07}, {"member": "γ-TiAl(110)", "note": "TiCpCl3* is taken as it lands from the gas, with no full bond from its Ti to the slab. A form with one may be much lower, and may be the one in which it lands on another face. TiCpCl3* has a moment, but r²SCAN+rVV10 would make the whole slab a magnet. So that method ran without spin, and its energy includes rev-vdW-DF2's change with spin, of -0.10 eV. TiCpCl3* has a moment in RPBE that differs from rev-vdW-DF2's by over 2 μB, so that energy may include the slab's own magnetism. TiCpCl2* has a moment, but r²SCAN+rVV10 would make the whole slab a magnet. So that method ran without spin, and its energy includes rev-vdW-DF2's change with spin, of -0.02 eV. TiCpCl2* has a moment in RPBE that differs from rev-vdW-DF2's by over 2 μB, so that energy may include the slab's own magnetism.", "rev-vdW-DF2": -0.98, "r²SCAN+rVV10": -1.06, "optB88-vdW": -0.95, "RPBE": -0.32}], "agreement": {"margin": 0.05, "all methods but RPBE": {"on_each_member's_sign": {"agree": 2, "disagree": 0}, "on_each_pair's_order": {"agree": 1, "disagree": 0}}, "all methods": {"on_each_member's_sign": {"agree": 2, "disagree": 0}, "on_each_pair's_order": {"agree": 1, "disagree": 0}}, "r²SCAN+rVV10 against rev-vdW-DF2": {"on_each_member's_sign": {"agree": 2, "disagree": 0}, "on_each_pair's_order": {"agree": 1, "disagree": 0}, "mean_difference": -0.03, "mean_absolute_difference_as_percent_of_the_mean_size": 5.9, "mean_absolute_difference_in_changes_between_members_as_percent_of_their_mean_size": 38.5}, "optB88-vdW against rev-vdW-DF2": {"on_each_member's_sign": {"agree": 2, "disagree": 0}, "on_each_pair's_order": {"agree": 1, "disagree": 0}, "mean_difference": 0.025, "mean_absolute_difference_as_percent_of_the_mean_size": 2.9, "mean_absolute_difference_in_changes_between_members_as_percent_of_their_mean_size": 3.8}, "RPBE against rev-vdW-DF2": {"on_each_member's_sign": {"agree": 2, "disagree": 0}, "on_each_pair's_order": {"agree": 1, "disagree": 0}, "mean_difference": 0.655, "mean_absolute_difference_as_percent_of_the_mean_size": 77.1, "mean_absolute_difference_in_changes_between_members_as_percent_of_their_mean_size": 3.8}}}, {"quantity": "the barrier, as the rise from the reactants to the highest of them, the top and the products, in eV", "methods_and_checks": ["Plane-wave PAW DFT. rev-vdW-DF2 made the structures and vibrations, from starts that learned potentials proposed, and r²SCAN+rVV10, optB88-vdW and RPBE are single points on those structures. optB88-vdW is close kin to rev-vdW-DF2, so their agreement shows little, and RPBE has no dispersion, so it binds large fragments too weakly. A star marks what is adsorbed. Each fragment is alone in its cell on a clean face, where a film that grows is crowded and rough. Energies are electronic, with no zero-point energy unless they say so. Against 15 barriers of small molecules on Ru, Rh, Ir and NiAl, derived from measurements (three are those of functionals that match molecular beams, one of them RPBE), the mean absolute error was 0.41 eV (46% of the mean size) in rev-vdW-DF2, 0.50 (55%) in r²SCAN+rVV10, 0.35 (39%) in optB88-vdW and 0.16 (18%) in RPBE. On average rev-vdW-DF2 put the 7 from the gas 0.56 eV (77%) too low, the 5 splittings on the surface 0.29 eV (31%) too low and the 3 recombinations 0.28 eV (22%) too high. In rev-vdW-DF2, 29 differences between them of over 0.2 eV (0.87 on average) were 58% off, and 86% had the right sign. So rev-vdW-DF2 missed our pass mark (0.2 eV and 25%, with differences under 50% off and 85% right in sign). RPBE met it. Trends between faces are barely tested. No measured case had a halogen, a precursor or a large ligand, or was on Mo or a silicide. In all 26 whole reactions that were checked against tabulated enthalpies (of metal halides, carbonyls and RuO₄), all four methods put the way from the gaseous precursor to the film too far uphill, by a mean 1.6 to 1.9 eV a molecule (47% to 57% of the mean size). Their spread doesn't show this error, and how it's shared among the steps is unknown."], "members": [{"member": "Al₃Ti(110)", "note": "TiCpCl3* is taken as it lands from the gas, with no full bond from its Ti to the slab. A form with one may be much lower, and may be the one in which it lands on another face. TiCpCl3* has a moment in r²SCAN+rVV10 that differs from rev-vdW-DF2's by over 2 μB, so that energy may include the slab's own magnetism. TiCpCl2* has a moment in r²SCAN+rVV10 that differs from rev-vdW-DF2's by over 2 μB, so that energy may include the slab's own magnetism.", "rev-vdW-DF2": 0.92, "r²SCAN+rVV10": 1.1, "optB88-vdW": 0.93, "RPBE": 1.86}, {"member": "γ-TiAl(110)", "note": "TiCpCl3* is taken as it lands from the gas, with no full bond from its Ti to the slab. A form with one may be much lower, and may be the one in which it lands on another face. TiCpCl3* has a moment, but r²SCAN+rVV10 would make the whole slab a magnet. So that method ran without spin, and its energy includes rev-vdW-DF2's change with spin, of -0.10 eV. TiCpCl3* has a moment in RPBE that differs from rev-vdW-DF2's by over 2 μB, so that energy may include the slab's own magnetism. TiCpCl2* has a moment, but r²SCAN+rVV10 would make the whole slab a magnet. So that method ran without spin, and its energy includes rev-vdW-DF2's change with spin, of -0.02 eV. TiCpCl2* has a moment in RPBE that differs from rev-vdW-DF2's by over 2 μB, so that energy may include the slab's own magnetism. ", "rev-vdW-DF2": 0.57, "optB88-vdW": 0.59, "RPBE": 1.45}]}]}